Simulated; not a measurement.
{"formula": "Rb2Na3Br5", "space_group": "C2/m", "property": "relaxed structure and formation energy", "method": {"name": "r²SCAN+rVV10", "program": "dft"}, "notes": ["A learned potential took the relaxation's first steps, and DFT finished it. No distortion of lower symmetry was looked for, except any that an order of spins or orbitals brings, so the crystal may be unstable against one.", "The hull is built from a list of measured and predicted phases of these elements, in the same method. Most of those were relaxed by a learned potential and then loosely by DFT, which in a few left the potential's cell as it was.", "A label such as Na1 counts that element's sites, in the structure's order.", "The formation energy is relative to bcc Rb, bcc Na and solid Br₂.", "Our list of phases has no other structure of this formula, so none was compared.", "The gap of a halide in r²SCAN+rVV10 is typically 25 to 35% too narrow, by our tests."], "values": {"formation_energy_eV_per_atom": -1.85, "energy_above_hull_meV_per_atom": 24, "cohesive_energy_eV_per_atom": 3.1, "band_gap_eV": 4.61, "gap_is_direct": true, "least_direct_gap_eV": 4.61, "density_g_per_cm3": 3.35, "volume_Å3_per_atom": 31.66, "magnetic_order": "none", "dimensions_of_bonding": 3, "is_polar": false, "nearest_neighbours_Å": {"Na–Br": 2.83, "Rb–Br": 3.38}, "neighbours": {"Rb": "7 Br at 3.38 to 3.49 Å", "Na1": "6 Br (4 at 3.01 and 2 at 3.02 Å) [NaBr₆ octahedron, angles 85 to 95°]", "Na2": "5 Br (3 at 2.83, 1 at 2.93 and 1 at 3.02 Å) [distorted NaBr₅ trigonal bipyramid]", "Br1": "2 Na at 2.83 Å (180° apart) and 4 Rb at 3.44 Å", "Br2": "4 Na (2 at 2.83 and 2 at 3.02 Å) and 2 Rb at 3.49 Å", "Br3": "3 Na (1 at 2.93 and 2 at 3.01 Å) and 3 Rb (1 at 3.38 and 2 at 3.47 Å)"}, "lowest_mixture_of_other_formulas": [{"formula": "NaBr", "space_group": "Fm-3m", "share_of_atoms": 0.6, "formation_energy_eV_per_atom": -1.8, "structure_is_from": "the Materials Project"}, {"formula": "RbBr", "space_group": "Pm-3m", "share_of_atoms": 0.4, "formation_energy_eV_per_atom": -1.985, "structure_is_from": "the Materials Project"}], "energy_above_that_mixture_meV_per_atom": 24}, "structure": {"cell": {"a": 15.643, "b": 4.429, "c": 11.193, "beta": 125.27}, "sites": [["Rb", "4i", 0.1723, 0, 0.7679], ["Na", "2a", 0, 0, 0], ["Na", "4i", 0.3854, 0, 0.624], ["Br", "2d", 0, 0.5, 0.5], ["Br", "4i", 0.1937, 0, 0.3108], ["Br", "4i", 0.4149, 0, 0.0855]], "relaxed_in": "r²SCAN+rVV10", "before_relaxation": {"source": "a calculated one from the Alexandria database", "space_group": "C2/m", "cell": {"a": 15.944, "b": 4.598, "c": 11.325, "beta": 124.86}, "sites": [["Rb", "4i", 0.1726, 0, 0.7675], ["Na", "2a", 0, 0, 0], ["Na", "4i", 0.3842, 0, 0.625], ["Br", "2d", 0, 0.5, 0.5], ["Br", "4i", 0.1926, 0, 0.311], ["Br", "4i", 0.4157, 0, 0.0873]]}}, "notes_on_the_results": {"notes": ["Through its 6 Br, Na1 shares edges with 6 Na, and corners with 2 Na (Na–Br–Na 179°). Through its 5 Br, Na2 shares edges with 4 Na, and corners with 4 Na (Na–Br–Na 103 to 180°). That count leaves out Rb.", "The RbBr in the mixture lies 3 meV per atom below its usual form, which is in space group Fm-3m (COD 9009737).", "The relaxed crystal is itself among the listed phases, one from Alexandria.", "No moments survive from a start with parallel spins.", "The band gap is direct, at Γ."], "on_the_method": {"known_error": "On compounds with a large volume per atom in our tests, it missed measured formation enthalpies by 0.06 eV per atom and volumes by 1.7% on average. Its competing phases and elements may have used any of our builds. Put on one zero, their energies agreed within 0.13 meV per atom in nine of ten, but about one magnetic run in fifty ended in another state."}}, "run_times": {"relaxation_and_ground_state": ["The learned potential PET-MAD, first guess at the structure, which DFT may not use (10 atoms): 16 s on 4 vCPUs (Intel Xeon).", "r²SCAN+rVV10 single point (10 atoms, 30 k-points, spin-polarised): 6 s on 4 vCPUs (AMD EPYC).", "r²SCAN+rVV10 single point (10 atoms, 135 k-points): 3 s on 16 vCPUs (AMD EPYC).", "r²SCAN+rVV10 relaxation (10 atoms, 30 k-points, 4 steps): 4 s on 16 vCPUs (AMD EPYC).", "r²SCAN+rVV10 single point with band energies (10 atoms, 30 k-points, bands at 83 k-points): 8 s on 16 vCPUs (Intel Xeon).", "r²SCAN+rVV10 single point with band energies (10 atoms, 30 k-points, bands at 5 k-points): 5 s on 4 vCPUs (AMD EPYC).", "Together these used 5.8 vCPU-minutes."]}}